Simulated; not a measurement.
{"formula": "CaIr2Ge4", "space_group": "Pnma", "property": "relaxed structure and formation energy", "method": {"name": "r²SCAN", "program": "dft", "known_error": "On alloys and other crystals with few anions or none in our tests, it missed measured formation enthalpies by 0.05 eV per atom and volumes by 1.5% on average. Its competing phases and elements may have used any of our builds. Put on one zero, their energies agreed within 0.13 meV per atom in nine of ten, but about one magnetic run in fifty ended in another state."}, "notes": ["A learned potential took the relaxation's first steps, and DFT finished it. No distortion of lower symmetry was looked for, except any that an order of spins or orbitals brings, so the crystal may be unstable against one.", "The values with spin–orbit coupling rest on a further run, with no atom moved. All the others leave it out.", "The hull is built from a list of measured and predicted phases of these elements, in the same method. Most of those were relaxed by a learned potential and then loosely by DFT, which in a few left the potential's cell as it was.", "In our tests the cohesive energies of 22 transition metals missed by 0.4 eV per atom on average, and a compound carries its elements' errors in proportion.", "The states at the Fermi level are averaged over about 0.1 eV.", "A label such as Ir1 counts that element's sites, in the structure's order.", "The formation energy is relative to fcc Ca, fcc Ir and diamond Ge.", "Our list of phases has no other structure of this formula, so none was compared."], "values": {"formation_energy_eV_per_atom": -0.508, "energy_above_hull_meV_per_atom": 17, "cohesive_energy_eV_per_atom": 5.06, "band_gap_eV": 0.0, "states_at_fermi_level_per_eV_per_atom": 0.28, "unenhanced_sommerfeld_coefficient_mJ_per_K2_per_mol_of_atoms": 0.65, "density_g_per_cm3": 9.86, "volume_Å3_per_atom": 17.2, "magnetic_order": "none", "formation_energy_with_spin_orbit_eV_per_atom": -0.501, "band_gap_with_spin_orbit_eV": 0.0, "states_at_fermi_level_with_spin_orbit_per_eV_per_atom": 0.29, "dimensions_of_bonding": 3, "is_polar": false, "nearest_neighbours_Å": {"Ir–Ge": 2.52, "Ca–Ge": 2.92}, "neighbours": {"Ca": "10 Ge at 2.92 to 3.39 Å and 4 Ir (2 at 3.27 and 2 at 3.28 Å) [1 more Ge at 3.80 Å]", "Ir1 and Ir2": "7 Ge at 2.52 to 2.64 Å and 2 Ca at 3.27 to 3.28 Å", "Ge1": "4 Ir (1 at 2.52, 1 at 2.53 and 2 at 2.60 Å), 5 Ge (1 at 2.87, 2 at 3.10 and 2 at 3.13 Å) and 1 Ca at 3.39 Å [1 more Ca at 3.80 Å]", "Ge2 and Ge4": "3 Ir at 2.54 to 2.57 Å, 4 Ge at 2.84 to 3.05 Å and 3 Ca at 2.92 to 3.22 Å", "Ge3": "4 Ir (2 at 2.58, 1 at 2.59 and 1 at 2.64 Å), 5 Ge (1 at 2.84, 2 at 3.05 and 2 at 3.10 Å) and 3 Ca (2 at 2.97 and 1 at 3.30 Å)"}, "lowest_mixture_of_other_formulas": [{"formula": "CaIr2Ge2", "space_group": "I4/mmm", "share_of_atoms": 0.714, "formation_energy_eV_per_atom": -0.736, "structure_is_from": "the Materials Project"}, {"formula": "Ge", "share_of_atoms": 0.286}], "energy_above_that_mixture_meV_per_atom": 17}, "structure": {"cell": {"a": 17.246, "b": 4.176, "c": 6.688}, "sites": [["Ca", "4c", 0.1427, 0.25, 0.003], ["Ir", "4c", 0.2118, 0.25, 0.5152], ["Ir", "4c", 0.4661, 0.25, 0.7552], ["Ge", "4c", 0.0667, 0.25, 0.4701], ["Ge", "4c", 0.308, 0.25, 0.2259], ["Ge", "4c", 0.3172, 0.25, 0.8021], ["Ge", "4c", 0.4652, 0.25, 0.3704]], "relaxed_in": "r²SCAN", "before_relaxation": {"source": "a calculated one from the Alexandria database", "space_group": "Pnma", "cell": {"a": 17.456, "b": 4.173, "c": 6.8}, "sites": [["Ca", "4c", 0.1428, 0.25, 0.0089], ["Ir", "4c", 0.2123, 0.25, 0.5229], ["Ir", "4c", 0.466, 0.25, 0.7559], ["Ge", "4c", 0.0679, 0.25, 0.4734], ["Ge", "4c", 0.3071, 0.25, 0.2333], ["Ge", "4c", 0.3172, 0.25, 0.806], ["Ge", "4c", 0.4647, 0.25, 0.3705]]}}, "notes_on_the_results": {"notes": ["No moments survive from a start with parallel spins."]}, "run_times": {"relaxation_and_ground_state": ["The learned potential PET-MAD, first guess at the structure, which DFT may not use (28 atoms): 12 s on 4 vCPUs (Intel Xeon).", "r²SCAN single point (28 atoms, 24 k-points, spin-polarised): 67 s on 4 vCPUs (Intel Xeon).", "r²SCAN single point, 3 runs (28 atoms): from 17 s (84 k-points, light settings) to 34 s (84 k-points, spin-polarised, light settings) on 16 vCPUs (Intel Xeon), summing to 74 s.", "r²SCAN relaxation, 2 runs (28 atoms, 6 steps): 35 s (100 k-points) and 94 s (180 k-points) on 16 vCPUs (Intel Xeon).", "r²SCAN single point with band energies (28 atoms, 100 k-points, bands at 112 k-points): 61 s on 16 vCPUs (Intel Xeon).", "r²SCAN single point with density of states (28 atoms, 64 k-points, 512-point k-mesh for the density of states): 90 s on 16 vCPUs (Intel Xeon).", "r²SCAN+SOC single point with density of states (28 atoms, 64 k-points, 512-point k-mesh for the density of states): 3.7 min on 16 vCPUs (Intel Xeon).", "Together these used 2.7 vCPU-hours."]}}